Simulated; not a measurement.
{"formula": "Zn2NiF6", "space_group": "C2/m", "property": "magnetic ground state among collinear orders", "method": {"name": "r²SCAN+U (U = 2.4 eV on Ni)", "program": "dft", "known_error": "On oxides and halides with a U in our tests, it told rightly whether a magnet has a net moment or is an antiferromagnet in 158 of 184, missed measured ordered moments by 0.3 μB on average, and gave an order to 10 of 11 that really have none. Its competing phases and elements may have used any of our builds. Put on one zero, their energies agreed within 0.13 meV per atom in nine of ten, but about one magnetic run in fifty ended in another state."}, "notes": ["The moments are spins alone, and a site's is that within a sphere whose radius is about 0.4 of its atom's shortest bond.", "In our tests on five chlorides and bromides, the gap in r²SCAN with a U was up to 1.5 eV too narrow. We have tested no fluoride, whose gap may be several eV too narrow."], "caution": "Some of these results are doubtful; see the notes after them.", "values": {"magnetic_order": "antiferromagnetic", "kind_of_order_is_decided_in_this_method": true, "net_moment_μB_per_formula_unit": 0.0, "site_moments_μB": {"Ni": [1.74, -1.74]}, "list_of_orders": [{"order": "the ground state's order (spins opposed in all of the Ni–Ni pairs at 3.64 Å, half at 5.40 Å, half at 6.50 Å and all at 6.54 Å)", "energy_meV_per_magnetic_atom": -5.0}, {"order": "spins opposed in all of the Ni–Ni pairs at 3.64 Å, half at 5.40 Å, half at 6.50 Å and none at 6.54 Å", "energy_meV_per_magnetic_atom": -4.6}, {"order": "spins opposed in half of the Ni–Ni pairs at 3.64 Å, 3/4 at 5.40 Å, 1/4 at 6.50 Å and all at 6.54 Å", "energy_meV_per_magnetic_atom": -2.8}, {"order": "spins opposed in none of the Ni–Ni pairs at 3.64 Å, all at 5.40 Å, none at 6.50 Å and all at 6.54 Å", "energy_meV_per_magnetic_atom": -0.5}, {"order": "parallel spins", "energy_meV_per_magnetic_atom": 0}]}, "structure": {"cell": {"a": 10.172, "b": 3.637, "c": 6.538, "beta": 116.48}, "sites": [["Zn", "4i", 0.1759, 0, 0.6377], ["Ni", "2a", 0, 0, 0], ["F", "4i", 0.0062, 0, 0.7067], ["F", "4i", 0.297, 0, 0.4146], ["F", "4i", 0.3652, 0, 0.9208]], "relaxed_in": "r²SCAN+U (U = 2.4 eV on Ni)", "starting_structure": "a calculated one from the Alexandria database"}, "ground_state": {"method": "r²SCAN+U", "program": "dft", "energy_above_hull_meV_per_atom": 105}, "notes_on_the_results": {"notes": ["By their coarse meshes of k-points, the list's energies can be several meV off.", "Spins are opposed in all of the Ni–Ni pairs at 3.64 Å. The spins form alternating (1 1 −1) layers, 3.2 Å apart.", "This is the lowest state found from eight collinear starts. The list's distances and energies, per Ni, are from rougher runs with fewer k-points, on the structure relaxed from parallel spins. With the full k-points, and relaxed only where that promised a gain, this state lies 5.0 meV per Ni below parallel spins. Relaxing this order promised next to no gain, so its structure is the one to which the parallel start relaxed. The list leaves out further states, from −0.4 up."]}}